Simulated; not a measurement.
{"formula": "Sc4SeS2", "space_group": "R-3m", "property": "dilute substitutional solute", "of": {"solute": "Si"}, "method": {"name": "r²SCAN supercell, relaxed in a fixed cell and corrected for its strain", "program": "dft", "known_error": "In pure non-magnetic metals, plain r²SCAN missed 22 measured heats of solution by 0.13 eV on average and up to 0.5, 32 changes of volume by 0.6 Å³ and up to 3.8, with transition metals' the worst, and 18 bindings with a vacancy by 0.07 eV and up to 0.2, and all three heats at saturation were 0.3 to 0.7 eV too high; no compound was checked."}, "notes": ["One atom of Si took the place of one of Se or S or Sc in a supercell of 49 atoms that repeats every 9.7 Å, and the atoms were relaxed in the fixed cell. Each of four unlike sites was calculated.", "An element's sites are numbered in the order in which the structure lists them."], "structure": {"cell": {"a": 3.664, "c": 35.756}, "sites": [["Sc", "6c", 0, 0, 0.1302], ["Sc", "6c", 0, 0, 0.2841], ["Se", "3a", 0, 0, 0], ["S", "6c", 0, 0, 0.4223]], "relaxed_in": "r²SCAN", "starting_structure": "a calculated one from the Alexandria database"}, "values": {"replaces": "Se", "heat_of_solution_from_its_element_eV": -1.86, "chemical_potential_of_the_replaced_atom_for_that_heat_from_its_element_eV": -3.82, "heat_of_solution_at_saturation_eV": 0.3, "change_of_volume_Å3_per_solute_atom": 0.3}, "ground_state": {"method": "r²SCAN", "program": "dft", "energy_above_hull_meV_per_atom": 33, "magnetic_order": "none"}, "notes_on_the_results": {"notes": ["Its heat of solution on Se is −1.86 eV, counted from Si (space group Fd-3m), so dissolving it gives off heat. By these energies the host lies above a mixture of other phases, and so can't grow in equilibrium. The conditions that those would set stand in for its growth, with a chemical potential, counted from the element at 0 K, of −3.82 eV for Se. The heat would be −1.53 eV on S, 1.17 eV on Sc1 and 4.80 eV on Sc2. At saturation the heat on Se is 0.30 eV, with chemical potentials, counted from the elements at 0 K, of −2.16 eV for Si and −3.82 eV for Se, in equilibrium with elemental Sc, solid ScS (structure by analogy), solid Sc₂SeS (structure by analogy) and solid Sc₅Si₃ from the Materials Project. That heat depends on how stable solid ScS and solid Sc₂SeS really are, for which only a predicted structure was used. The higher the heat at saturation, the less dissolves. The host lies 33 meV per atom above its competing phases of other formulas, and is taken as level with them for the chemical potentials, which is a convention: setting them by the host and some of those phases could move a heat by many times that much.", "With the Si on Se, relaxing moves the nearest atoms: 6 Sc by 0.11 Å inwards. The Si stays on the site, and as nearest neighbours has 6 Sc at 2.64 Å. By the cell's stress and the host's bulk modulus, each atom of Si would swell the crystal by 0.3 Å³, or 2% of a mean atom's volume. This state has no moments, and no run started with one on the solute.", "On S the Si would change the volume by +6.7 Å³, and has 6 Sc at 2.58 to 2.62 Å. On Sc1 it would change the volume by +8.1 Å³, ends 1.92 Å off the site, and has 5 Sc at 2.58 to 2.97 Å and 1 S at 2.70 Å. On Sc2 it would change the volume by +0.0 Å³, and has 3 S at 2.42 Å and 3 Se at 2.80 Å.", "No site between the atoms was calculated. Each cell was relaxed again after the Si had been pushed 0.3 Å off its place, so that no symmetry could hold it. That gained no more than 0.02 eV. A lower form may still have been missed. Zero-point motion and the entropy of vibrations are left out."]}, "run_times": {"this_property": ["Choice of a supercell: 3 s on 16 vCPUs (Intel Xeon).", "r²SCAN single point (7 atoms, 1,176 k-points): 35 s on 16 vCPUs (AMD EPYC).", "r²SCAN single point, 10 runs: from 33 s (7 atoms, 1,176 k-points) to 11 min (49 atoms, 168 k-points, spin-polarised) on 16 vCPUs (AMD EPYC), summing to 26 min.", "r²SCAN relaxation in a fixed cell, 13 runs (49 atoms, 18 k-points): from 28 s (5 steps) to 2.4 min (spin-polarised, 6 steps) on 16 vCPUs (AMD EPYC), summing to 14 min.", "Together these used 11 vCPU-hours.", "Its runs, timed or not, include those on the perfect crystal, but not any shared ones behind its elements' energies and its competing phases."]}}